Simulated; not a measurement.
{"formula": "GaAl2P3", "space_group": "Cc", "property": "surface energy and band edges", "of": {"face": "(1 1 -1)", "terminations": ["GaAl, with 2 P at 0.41 Å and 2 Al at 1.65 Å beneath it as cut", "2 P, with GaAl at 0.41 Å, 2 P at 1.65 Å and 2 Al at 2.06 Å beneath it as cut"]}, "method": {"name": "r²SCAN on a slab", "program": "dft"}, "notes": ["The cut breaks 6.0 Al–P (2.37 Å) and 6.0 Ga–P (2.37 Å) bonds per nm², for the two new faces together.", "The slab's two sides differ, so its energy and stress are their means, and any pair of numbers is in the order of the terminations.", "The slab is bare and stoichiometric. A learned potential (PET-OMat) chose its cut.", "The remaining notes are on the crystal's structure and ground state.", "The gap in r²SCAN is typically 20 to 30% too narrow, by our tests."], "caution": "Some of these results are doubtful; see the notes after them.", "structure": {"cell": {"a": 6.702, "b": 11.606, "c": 6.701, "beta": 109.48}, "sites": [["Ga", "4a", 0, 0.083, 0], ["Al", "4a", 0.0002, 0.2499, 0.5001], ["Al", "4a", 0.4996, 0.0834, 0.5], ["P", "4a", 0.3749, 0.4168, 0.1252], ["P", "4a", 0.3752, 0.2503, 0.6251], ["P", "4a", 0.3749, 0.0834, 0.125]], "relaxed_in": "r²SCAN", "starting_structure": "a calculated one from the Alexandria database", "slab": {"atoms": 60, "thickness_A": 24.7, "surface_cell": {"a": 6.7, "b": 7.74, "gamma": 73.2}}}, "values": {"mean_surface_energy_J_per_m2": null, "ionisation_energy_eV": null, "electron_affinity_eV": null}, "ground_state": {"method": "r²SCAN", "program": "dft", "energy_above_hull_meV_per_atom": 3, "magnetic_order": "none"}, "notes_on_the_results": {"notes": ["As cut, the slab has an electric field inside, from a polar cut or from charge that passes between its sides, and it wasn't relaxed. Another termination of this face needn't have one. Such a field tilts a slab's levels, and makes its energy depend on its thickness. So its figures are unreliable, and none is given as a value."], "on_the_method": {"known_error": "None applies, since it gives no value."}}, "run_times": {"this_property": ["The learned potential PET-OMat, first guess at the structure, which DFT may not use (12 atoms): 8 s on 4 vCPUs (Intel Xeon).", "The learned potential PET-OMat, screening and relaxations of candidate slabs, 5 runs (at most 128 atoms): from 28 s (1 face) to 4.1 min (15 faces) on 16 vCPUs (AMD EPYC), summing to 7.4 min.", "r²SCAN relaxation in a fixed cell, 2 runs (cell with vacuum, 4 steps): 37 s (24 atoms, 9 k-points) and 2.8 min (72 atoms, 4 k-points) on 4 vCPUs (Intel Xeon).", "r²SCAN relaxation in a fixed cell, 4 runs (cell with vacuum, 4 steps): from 17 s (36 atoms, 9 k-points) to 55 s (108 atoms, 4 k-points) on 16 vCPUs (AMD EPYC), summing to 2.1 min.", "r²SCAN single point, 11 runs: from 9 s (12 atoms, 45 k-points) to 1.8 min (72 atoms, 6 k-points, cell with vacuum) on 4 vCPUs, summing to 4.9 min.", "r²SCAN single point, 15 runs: from 14 s (36 atoms, 9 k-points, cell with vacuum) to 2.4 min (72 atoms, 45 k-points, cell with vacuum) on 16 vCPUs (AMD EPYC), summing to 13 min.", "r²SCAN single point with band energies, 3 runs (cell with vacuum): from 25 s (36 atoms, 9 k-points, bands at 20 k-points) to 1.9 min (108 atoms, 6 k-points, bands at 11 k-points) on 16 vCPUs (AMD EPYC), summing to 4.0 min.", "r²SCAN single point with band energies, 2 runs (12 atoms, bands at 1 k-point): 5 s (3×3×3 k-mesh) and 6 s (36 k-points) on 4 vCPUs (AMD EPYC).", "HSE06 single point with band energies (12 atoms, 36 k-points, bands at 2 k-points): 14 s on 16 vCPUs (AMD EPYC).", "HSE06 single point, 3 runs (cell with vacuum): from 62 s (24 atoms, 4 k-points) to 26 min (72 atoms, 4 k-points) on 16 vCPUs (AMD EPYC), summing to 36 min.", "Together these used 17 vCPU-hours.", "These runs were for 7 cuts of its faces together."]}}